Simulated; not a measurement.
{"formula": "Sc2Se3", "space_group": "C2/m", "property": "point defect", "of": {"defect": "Se vacancy", "site": ["Se", "4i", 0.2565, 0, 0.7514]}, "method": {"name": "r²SCAN supercell at one k-point, searched from several starting structures in PBEsol, corrected for its size, and set against HSE06's band edges", "program": "VASP 6.6.1, with our DFT code for the band edges and the permittivity, and pydefect 0.10.1 for the correction", "known_error": "Seven anion vacancies' levels were 0.6 eV from measured ones on average; formation energies were 0.5 eV off for Schottky and Frenkel pairs, nearly all in halides, and a like calculation of neutral oxygen vacancies was 0.8 eV off."}, "caution": "Some of these results are doubtful; see the notes after them.", "values": {"host_band_gap_eV": 1.4, "stable_charges": [2, 1, 0], "further_charges_may_be_stable": true, "transition_levels": [{"charges": "+2/+1", "above_valence_band_eV": 1.35, "below_conduction_band_eV": 0.05, "kind": "shallow donor"}, {"charges": "+1/0", "above_valence_band_eV": 1.39, "below_conduction_band_eV": 0.01, "kind": "shallow donor"}], "formation_energy_with_fermi_level_at_valence_band_top_eV": {"+2": -0.54, "+1": 0.81, "0": 2.2}, "formation_energy_with_fermi_level_in_mid_gap_eV": 0.86, "growth_for_these_energies": {"favours_the_defect": "most", "chemical_potentials_from_elements_at_0_K_eV": {"Se": -2.0}, "in_equilibrium_with": ["solid Sc₃Se₄ (structure by analogy)"]}, "opposite_growth": {"chemical_potentials_from_elements_at_0_K_eV": {"Se": 0.0}, "in_equilibrium_with": ["elemental Se"], "adds_to_formation_energy_eV": 2.0}}, "structure": {"cell": {"a": 6.67, "b": 11.542, "c": 6.666, "beta": 109.55}, "sites": [["Sc", "2a", 0, 0, 0], ["Sc", "2d", 0, 0.5, 0.5], ["Sc", "4g", 0, 0.3339, 0], ["Se", "4i", 0.2565, 0, 0.7514], ["Se", "8j", 0.2487, 0.3362, 0.7553]], "relaxed_in": "r²SCAN", "starting_structure": "a calculated one from the Alexandria database"}, "ground_state": {"method": "r²SCAN", "program": "our DFT code", "energy_above_hull_meV_per_atom": 0, "magnetic_order": "none"}, "notes_on_the_results": {"notes": ["Charges from +2 to 0 were calculated, in a supercell of 50 atoms whose images lie 10.9 Å apart. There, at one mean-value k-point, away from Γ, VASP relaxed six defect structures with PBEsol, and then, with r²SCAN, the best at each charge that the defect held. A relaxation stops, often at its first step in the second functional, once it is predicted to gain under 4 meV more in the first or 8 meV in the second, and that gain is counted. One that runs out of steps may have up to 50 meV left. The size correction (after Kumagai and Oba) uses a static permittivity of 22 to 24 by axis. Of two sites it is on the one that is lowest at a charge of +2, by 0.07 eV in PBEsol. Its other charges were started only there, and on another site its levels may differ.", "Aligned by the mean electrostatic potential, HSE06's valence-band top lies 0.20 eV below r²SCAN's, and its conduction-band bottom 0.27 eV above r²SCAN's, whose gap is 0.94 eV with the supercell's settings. Unless it is said below, a deep level stays put while those edges move, so its depth changes by that edge's shift.", "The level (+2/+1) is shallow: no deeper state of its electron was found by a search that began in PBEsol, and a hydrogen-like model with a calculated band mass of 0.44 free-electron masses binds it by roughly 0.047 eV. The level (+1/0) is shallow: no deeper state of its electron was found by a search that began in PBEsol, and a hydrogen-like model with a calculated band mass of 0.44 free-electron masses binds it by roughly 0.012 eV.", "At a charge of +2, its 4 nearest Sc (at first 2.69 to 2.75 Å away) move about 0.25 Å outwards.", "No run was made at a negative charge, since the search stops where PBEsol shows no level of the defect's own for more electrons, so such a state isn't ruled out.", "With the Fermi level less than 0.27 eV above the valence-band top its energy is below zero, so it would form until it had pushed the Fermi level back.", "Another form of this crystal is 2 meV per atom lower, so this one may be unstable to a distortion that this supercell can't hold.", "The remaining notes are on the crystal's structure and ground state.", "At its size, the gap in r²SCAN is typically 20 to 40% too narrow, by our tests, and can be under half the real one."]}, "run_times": {"this_property": ["Our DFT code, r²SCAN single point (10 atoms, 36 k-points): 6 s on 4 vCPUs (AMD EPYC).", "Our DFT code, HSE06 single point (10 atoms, 4×4×4 k-mesh): 45 s on 16 vCPUs (AMD EPYC).", "Our DFT code, r²SCAN single point with band energies (10 atoms, 84 k-points, bands at 4 k-points): 13 s on 4 vCPUs (AMD EPYC).", "Our DFT code, r²SCAN DFPT Γ-point phonons, permittivity and Born charges with their ground state (10 atoms, 4×4×4 k-mesh, 6×6×6 k-mesh for the density and further k-points of its own for the field's response): 92 s on 16 vCPUs (AMD EPYC).", "pydefect, finite-size charge corrections, 5 runs: 1 to 3 s each on 4 vCPUs (AMD EPYC), summing to 13 s.", "Its runs, timed or not, include those on the perfect crystal, and any on an element, but not those behind its hull of competing phases."]}}